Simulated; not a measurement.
{"formula": "Ca2Rh2GeSi", "space_group": "P4mm", "property": "band gap", "method": {"name": "HSE06, without phonons or spin–orbit coupling", "program": "dft", "known_error": "In our tests HSE06 closed several narrow gaps, of up to 0.3 eV, and an optical one of 0.75 eV. A zero can also be false where the real crystal has a lower symmetry."}, "structure": {"cell": {"a": 4.146, "c": 6.937}, "sites": [["Ca", "1a", 0, 0, 0], ["Ca", "1b", 0.5, 0.5, 0.3456], ["Rh", "2c", 0.5, 0, 0.6788], ["Ge", "1a", 0, 0, 0.4734], ["Si", "1b", 0.5, 0.5, 0.8546]], "relaxed_in": "r²SCAN", "starting_structure": "a calculated one from the Open Quantum Materials Database"}, "values": {"band_gap_eV": 0.0}, "ground_state": {"method": "r²SCAN", "program": "dft", "energy_above_hull_meV_per_atom": 48, "band_gap_eV": 0.0, "magnetic_order": "none"}, "run_times": {"this_property": ["HSE06 single point with band energies (6 atoms, 128 k-points, bands at 5 k-points): 18 s on 16 vCPUs (AMD EPYC)."]}}